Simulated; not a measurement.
{"formula": "Hf2TiIn", "space_group": "P4/mmm", "property": "orbital make-up of the electronic states", "method": {"name": "r²SCAN, with Löwdin's projections of the states", "program": "our DFT code", "known_error": "In our tests on 61 crystals, our DFT code and VASP agreed within 0.05 eV on a centre and 1 point on a share nine times in ten, but another choice of orbitals often changes a share by 10 to 60% of itself, and typically moves a centre by 0.1 eV, or by 0.3 for an early metal's d and 0.7 for a metal's p."}, "notes": ["Our DFT code projects the states on free atoms' orbitals, made orthogonal by Löwdin's method, and our own script averages over energy, so counts and shares are approximate.", "A shell's centre is the mean energy of the middle 80% of its filled states, over all its element's atoms, and its marks are the means around their 10% and 90% points. Its count includes its share of the bonds, so a formally empty shell has one too.", "Energies are from the Fermi level, and states are counted down to −17 eV. A shell may have gaps between its marks, so its centre is a mean and needn't be a level. Weight in a distant band can pull a mark far out, and the centre too.", "Densities of states are of both spins, and are converged to about 5%, except beside narrow peaks and in dips. Those at the Fermi level are averaged over about 0.1 eV, so beside a steep edge they take in its tail.", "The rest of the states lies in shells that aren't named, such as most elements' outer s, or in no orbital, as between the atoms. Most metals' empty p shells aren't projected on, so their neighbours' counts and shares take in part of that weight.", "These states are calculated without spin–orbit coupling, which would split Hf 5d and In 5p.", "The remaining notes are on the crystal's structure and ground state.", "r²SCAN can give a metal moments that are too large, or that the real one lacks, and can choose the wrong order."], "values": {"filled_shells": {"Hf 5d": {"electrons_per_atom": 3.1, "centre_eV": -1.72, "lower_mark_eV": -4.3, "upper_mark_eV": -0.5}, "Ti 3d": {"electrons_per_atom": 2.8, "centre_eV": -1.24, "lower_mark_eV": -2.6, "upper_mark_eV": -0.5}, "In 5s": {"electrons_per_atom": 1.1, "centre_eV": -6.33, "lower_mark_eV": -8.4, "upper_mark_eV": -3.2}, "In 5p": {"electrons_per_atom": 2.5, "centre_eV": -2.79, "lower_mark_eV": -6.2, "upper_mark_eV": -0.7}}, "states_at_the_fermi_level_per_eV_per_atom": 0.35, "mean_states_per_eV_per_atom_in_ranges_from_the_fermi_level": {"−1.5 to 0 eV": 1.0, "−0.3 to 0 eV": 0.41, "0 to 0.3 eV": 0.71, "0 to 1.5 eV": 0.78}, "shares_at_the_fermi_level_percent": {"Hf 5d": 56, "Ti 3d": 30, "In 5p": 7, "In 5s": 1, "the rest": 6}, "states_at_the_fermi_level_per_eV_per_atom_of_its_element": {"Hf 5d": 0.39, "Ti 3d": 0.42, "In 5s": 0.014, "In 5p": 0.092}}, "structure": {"cell": {"a": 3.502, "c": 6.808}, "sites": [["Hf", "2g", 0, 0, 0.2393], ["Ti", "1c", 0.5, 0.5, 0], ["In", "1d", 0.5, 0.5, 0.5]], "relaxed_in": "r²SCAN", "starting_structure": "a calculated one from the Alexandria database"}, "ground_state": {"method": "r²SCAN", "program": "our DFT code", "energy_above_hull_meV_per_atom": 18, "magnetic_order": "antiferromagnetic"}, "notes_on_the_results": {"notes": ["Within 1.5 eV of the Fermi level the density of states, per eV and atom and averaged over about 0.1 eV, is highest (1.86) at −0.80 eV. It stays above half of that from −1.33 to −0.63 eV. Within 1.5 eV of the Fermi level it is lowest (0.32) at −0.05 eV."]}, "run_times": {"this_property": ["Our DFT code, r²SCAN single point with density of states (8 atoms, 245 k-points, 1,690-point k-mesh for the density of states, spin-polarised): 26 s on 16 vCPUs (Intel Xeon)."]}}